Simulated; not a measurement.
{"formula": "TiAuAl", "space_group": "P6_3/mmc", "property": "phonon spectrum", "method": {"name": "harmonic phonons by finite displacements in r²SCAN", "program": "The DFT code for the forces and phonopy 4.13 for the interpolation, with our own scripts for the force constants and sums", "known_error": "In our tests on crystals that r²SCAN makes magnetic metals, the highest optical frequency at Γ, without any longitudinal shift, was typically 4% from the measured one and at worst 19% (12 crystals), but it gave a stable ferromagnet (hcp Co) a large imaginary mode in two programs."}, "notes": ["The force constants are from frozen waves at 12 distinct wavevectors, on a superlattice that is at least 14 Å across.", "Its magnetic state has less symmetry than its space group, as has any distortion that comes with it, which can split modes, and where it makes two kinds of one named point, the softer is listed.", "The electrons are smeared by 0.15 eV, which weakens any anomaly that comes from the Fermi surface.", "The sums over the modes are given whether or not the crystal survives to each temperature, and leave out anharmonicity, thermal expansion, the electrons' part and the spins' part.", "The k-points can move a metal's low modes far: in our tests a denser mesh raised one by half in one metal, and made a large imaginary one real in another.", "The spectrum is that of this magnetic state, and weak moments that the real metal lacks could hide an instability.", "An instability that the Fermi surface causes between the calculated wavevectors could be missed, as could a weak one to a uniform strain.", "The Debye temperature is that of a Debye spectrum with the same mean frequency, and can lie far from the usual one, which rests on the sound waves.", "The dispersion's lines are in the reciprocal axes of the conventional cell, and run from Γ up to the wave that doubles the primitive cell. A point with * is interpolated, which is least sure for the lowest branches, and can make a real mode imaginary. The moments make some equivalent directions unlike. Each line is only one of those, and its indices don't say which.", "The values leave out spin–orbit coupling.", "The remaining notes are on the crystal's structure and ground state.", "r²SCAN can give a metal moments that are too large, or that the real one lacks, and can choose the wrong order."], "caution": "Some of these results are doubtful; see the notes after them.", "values": {"has_imaginary_modes": false, "highest_frequency_cm-1": 355, "optical_frequencies_at_gamma_cm-1": [50, 82, 89, 90, 191, 196, 198, 208, 212, 216, 222, 324, 326, 338, 339], "frequencies_at_zone_boundary_cm-1": {"A": [59, 59, 66, 66, 66, 66, 148, 148, 198, 198, 200, 200, 227, 227, 331, 331, 332, 332], "M": [60, 66, 80, 92, 106, 107, 116, 154, 163, 167, 174, 201, 211, 251, 325, 327, 347, 355], "L": [67, 67, 86, 86, 102, 102, 124, 124, 191, 191, 192, 192, 233, 233, 339, 339, 342, 342]}, "dispersion_cm-1": {"(ζ, 0, 0)": {"ζ = 0": [0, 0, 0, 50, 82, 89, 90, 191, 196, 198, 208, 212, 216, 222, 324, 326, 338, 339], "ζ = 1/8*": [24, 29, 53, 63, 81, 90, 93, 171, 192, 194, 209, 212, 217, 222, 326, 327, 339, 341], "ζ = 1/4*": [38, 54, 80, 91, 92, 94, 102, 142, 181, 185, 201, 208, 209, 236, 327, 328, 341, 347], "ζ = 3/8*": [51, 73, 74, 92, 107, 108, 112, 136, 168, 177, 184, 202, 211, 246, 326, 327, 345, 353], "ζ = 1/2": [60, 66, 80, 92, 106, 107, 116, 154, 163, 167, 174, 201, 211, 251, 325, 327, 347, 355]}, "(ζ, ζ, 0)": {"ζ = 0": [0, 0, 0, 50, 82, 89, 90, 191, 196, 198, 208, 212, 216, 222, 324, 326, 338, 339], "ζ = 1/6*": [44, 59, 79, 91, 99, 103, 105, 134, 179, 184, 194, 202, 218, 237, 322, 335, 342, 347], "ζ = 1/4*": [55, 70, 78, 89, 110, 112, 121, 126, 167, 174, 181, 188, 225, 240, 325, 340, 342, 349], "ζ = 1/3*": [62, 63, 87, 87, 107, 110, 128, 129, 165, 176, 176, 178, 232, 237, 337, 337, 339, 349], "ζ = 1/2": [60, 66, 80, 92, 106, 107, 116, 154, 163, 167, 174, 201, 211, 251, 325, 327, 347, 355]}, "(0, 0, ζ)": {"ζ = 0": [0, 0, 0, 50, 82, 89, 90, 191, 196, 198, 208, 212, 216, 222, 324, 326, 338, 339], "ζ = 1/8*": [18, 18, 28, 59, 81, 88, 89, 188, 196, 198, 207, 210, 217, 224, 325, 327, 338, 338], "ζ = 1/4*": [36, 36, 38, 77, 84, 84, 89, 181, 196, 198, 204, 207, 220, 226, 326, 329, 336, 337], "ζ = 3/8*": [47, 52, 52, 69, 77, 77, 121, 168, 197, 199, 201, 203, 224, 228, 328, 331, 334, 334], "ζ = 1/2": [59, 59, 66, 66, 66, 66, 148, 148, 198, 198, 200, 200, 227, 227, 331, 331, 332, 332]}}, "density_of_states": {"bin_width_cm-1": 20, "percent_of_modes": [0, 1, 4, 11, 10, 12, 5, 1, 4, 12, 11, 6, 1, 0, 0, 0, 13, 9]}, "mean_frequency_cm-1": 184, "mean_frequency_by_element_cm-1": {"Ti": 195, "Au": 93, "Al": 262}, "debye_temperature_of_the_mean_frequency_K": 352, "widest_gap_cm-1": 71, "branch_groups": [{"branches": 14, "range_cm-1": [0, 251], "kinetic_energy_percent": {"Au": 42, "Ti": 41, "Al": 17}}, {"branches": 4, "range_cm-1": [322, 355], "kinetic_energy_percent": {"Al": 89}}], "zero_point_energy_meV_per_atom": 34.1, "vibrational_free_energy_meV_per_atom": {"50 K": 34, "100 K": 30, "200 K": 11, "298 K": -19, "600 K": -151, "1000 K": -385}, "vibrational_entropy_J_per_K_mol_atoms": {"50 K": 3.9, "100 K": 11.5, "200 K": 24.2, "298 K": 33.0, "600 K": 49.7, "1000 K": 62.3}, "isochoric_heat_capacity_J_per_K_mol_atoms": {"50 K": 7.4, "100 K": 14.8, "200 K": 21.1, "298 K": 23.0, "600 K": 24.4, "1000 K": 24.8}, "isochoric_specific_heat_at_298_K_J_per_g_K": 0.254, "mean_on_site_force_constant_N_per_m": {"Ti": 114, "Au": 130, "Al": 124}, "rms_displacement_along_one_axis_at_298_K_Å": {"Ti": 0.077, "Au": 0.083, "Al": 0.095}, "rms_displacement_along_one_axis_at_0_K_Å": {"Ti": 0.044, "Au": 0.033, "Al": 0.055}, "rms_displacement_by_axis_at_298_K_Å": {"Ti": {"c": 0.075, "perpendicular to c": 0.078}, "Au": {"c": 0.102, "perpendicular to c": 0.071}, "Al": {"c": 0.125, "perpendicular to c": 0.075}}}, "structure": {"cell": {"a": 4.406, "c": 5.844}, "sites": [["Ti", "2a", 0, 0, 0], ["Au", "2c", "1/3", "2/3", 0.25], ["Al", "2d", "1/3", "2/3", 0.75]], "relaxed_in": "r²SCAN", "starting_structure": "a calculated one from the Materials Project"}, "ground_state": {"method": "r²SCAN", "program": "dft", "energy_above_hull_meV_per_atom": 0, "magnetic_order": "antiferromagnetic"}, "notes_on_the_results": {"notes": ["Those differ slightly, which adds to the error of any difference between the runs, and can by itself fail a check.", "The zone's boundary is listed only where a wave doubles the cell. The softest mode there has 96% of its kinetic energy on Au, and moves the atoms mostly along c. Au moves furthest.", "The forces are those of its calculated antiferromagnetic order at 0 K.", "The remaining notes are on the crystal's structure and ground state.", "A non-collinear magnetic order, of which none was calculated, is likely to be lower."]}, "run_times": {"this_property": ["r²SCAN single point, 54 runs (spin-polarised): from 27 s (12 atoms, 576 k-points) to 6.5 min (48 atoms, 144 k-points) on 16 vCPUs, summing to 2.8 h.", "r²SCAN single point, 7 runs (48 atoms, 144 k-points, spin-polarised): 19 to 21 min each on 16 vCPUs (AMD EPYC), summing to 2.4 h.", "phonopy, phonon spectrum and thermal properties from given force constants (6 atoms): 1 s on 4 vCPUs (AMD EPYC).", "phonopy, phonon density of states from given force constants (6 atoms): 2 s on 4 vCPUs (AMD EPYC).", "phonopy, phonon dispersion from given force constants (6 atoms): 1 s on 4 vCPUs (AMD EPYC).", "Together these used 84 vCPU-hours."]}}